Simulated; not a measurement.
{"formula": "Y2Au3Zn4Al", "space_group": "P-4m2", "property": "Bader charges", "method": {"name": "r²SCAN, with Bader's analysis of the density", "program": "our DFT code", "known_error": "In our tests on over 100 crystals, our DFT code's and VASP's mean charges of an element differed by 0.01 e in the median, and by about 0.3 e at most, in perchlorates, where our DFT code's match a calculation with all the electrons."}, "notes": ["Sites are numbered by element in the order of the structure's list, and are given only where an element's atoms differ by 0.05 e or more.", "A Bader charge is not an oxidation state: in a salt it's usually smaller, and in an alloy it also counts how the atoms share the space.", "Our own script averages the atoms' charges, and gives any maximum of the density on a bond between two like atoms of a non-metal or metalloid to those atoms.", "Electrons between the atoms, as in an electride, count as an atom's unless the density has a maximum there.", "The values leave out spin–orbit coupling."], "values": {"mean_charges_e": {"Y": 1.79, "Au": -1.44, "Zn": -0.1, "Al": 1.13}, "charges_of_unlike_sites_e": {"Au1": -1.52, "Au2": -1.41, "Zn1": 0.3, "Zn2": 0.3, "Zn3": -0.49}, "mean_basin_volumes_Å3": {"Y": 16.1, "Au": 26.6, "Zn": 16.2, "Al": 11.7}}, "structure": {"cell": {"a": 4.013, "c": 11.712}, "sites": [["Y", "2g", 0, 0.5, 0.2439], ["Au", "1a", 0, 0, 0], ["Au", "2g", 0, 0.5, 0.6459], ["Zn", "1c", 0.5, 0.5, 0.5], ["Zn", "1d", 0, 0, 0.5], ["Zn", "2g", 0, 0.5, 0.8609], ["Al", "1b", 0.5, 0.5, 0]], "relaxed_in": "r²SCAN", "starting_structure": "a calculated one from the Alexandria database"}, "ground_state": {"method": "r²SCAN", "program": "our DFT code", "energy_above_hull_meV_per_atom": 42, "magnetic_order": "none"}, "run_times": {"this_property": ["Our DFT code, r²SCAN single point with Bader charges (10 atoms, 432 k-points): 34 s on 4 vCPUs (AMD EPYC)."]}}